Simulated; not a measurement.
{"formula": "KNaPo", "space_group": "Pnma", "property": "refractive index and optical absorption", "method": {"name": "r²SCAN with spin–orbit coupling, by independent particles, with the shift that would give HSE06's gap without the coupling, and without excitons, local fields or phonons", "program": "dft", "known_error": "In our tests it missed 15 measured gaps of compounds of Tl, Pb or Bi by 0.4 eV on average, mostly too low, and eight refractive indices were 4% too high."}, "notes": ["Each transition is smeared by 0.1 eV, which limits how well an onset is placed.", "The remaining notes are on the crystal's structure and ground state.", "Nearly all the compounds of Po from which the hull is built are copies of like elements' compounds, so a missing competing phase is likelier than usual.", "Without spin–orbit coupling, the gap in r²SCAN+rVV10 of a compound of Pb, Bi or Po can be far wider than the real one, as it is in PbTe and Bi₂Te₃.", "With spin–orbit coupling a gap in r²SCAN+rVV10 is usually too narrow, so it needn't be nearer the real one than the gap without."], "caution": "Some of these results are doubtful; see the notes after them.", "structure": {"cell": {"a": 8.675, "b": 5.227, "c": 9.408}, "sites": [["K", "4c", 0.0115, 0.25, 0.1895], ["Na", "4c", 0.1475, 0.25, 0.5742], ["Po", "4c", 0.2759, 0.25, 0.8949]], "relaxed_in": "r²SCAN+rVV10", "starting_structure": "a guess, made by putting other elements into another crystal's structure, with its cell estimated from like compounds, by learned potentials and a fit to DFT's volumes"}, "values": {"refractive_index_at_long_wavelengths": 2.29, "electronic_permittivity": 5.23, "refractive_index_at_589_nm": 2.55, "refractive_index_at_589_nm_by_polarisation": {"along a": 2.51, "along b": 2.53, "along c": 2.6}, "birefringence_at_long_wavelengths": 0.026, "birefringence_at_589_nm": 0.085, "abbe_number": null, "onset_of_direct_absorption_at_1_per_μm_eV": 1.43, "onset_above_band_gap_eV": 0.1, "onset_of_direct_absorption_at_10_per_μm_eV": 2.83, "direct_absorption_at_589_nm_per_μm": 4.3, "efficiency_of_an_ideal_solar_cell_0.5_μm_thick_by_direct_absorption_percent": 30.2}, "ground_state": {"method": "r²SCAN+rVV10", "program": "dft", "energy_above_hull_meV_per_atom": 0, "magnetic_order": "none"}, "notes_on_the_results": {"notes": ["Every transition is moved up by 0.09 eV, which without the coupling would make the least direct gap 1.94 eV, as in HSE06. The coupling narrows r²SCAN's least direct gap by 0.61 eV, to 1.24 eV, which the shift makes 1.33 eV. It narrows r²SCAN's band gap by 0.61 eV, and the same change turns the 1.94 eV in HSE06 into 1.33 eV.", "The polarisations' onsets lie close together: their spread, from where one reaches 1 per μm to where all do, is 0.05 eV.", "Up to 8 eV, the mean ε₂, smoothed by 0.1 eV, has a peak of 8.3 at 4.4 eV.", "Light of 589 nm lies above the direct gap, so the index there is the real part of a complex one, which we haven't tested and which can change fast with the wavelength. The mean index rises by 0.0774 from 656 to 486 nm, for an Abbe number of 20.0, which doesn't count, since the crystal absorbs at or near those wavelengths.", "Sunlight (AM1.5G) offers 35.3 mA/cm² above the band gap of 1.33 eV, of which a film 500 nm thick on a mirror, with no reflection at its front, absorbs 31.9. With only the radiative loss of a perfect absorber with that gap, a film's efficiency would be 30.2%.", "Without the coupling, by the same functional and shift, absorption would reach 1 per μm at 2.03 eV, which is 0.09 eV above its band gap of 1.94 eV; the spread between polarisations would be 0.11 eV; at 589 nm the absorption would be 2.2 per μm and the index 2.55; a film's efficiency would be 21.4%."]}, "run_times": {"this_property": ["r²SCAN single point, 2 runs (12 atoms): 13 s (24 k-points) and 17 s (90 k-points) on 4 vCPUs (AMD EPYC).", "r²SCAN single point with band energies, 4 runs (12 atoms, 24 k-points): from 8 s (bands at 5 k-points) to 23 s (bands at 35 k-points) on 4 vCPUs (AMD EPYC), summing to 60 s.", "HSE06 single point with band energies (12 atoms, 45 k-points, bands at 6 k-points): 30 s on 16 vCPUs (AMD EPYC).", "r²SCAN+SOC single point with band energies (12 atoms, 24 k-points, with a search for the band edges over many further k-points): 4.1 min on 16 vCPUs (AMD EPYC).", "r²SCAN+SOC single point with independent-particle optics (12 atoms, 54 k-points, 1,458-point k-mesh for the optics, 146 empty bands): 33 min on 32 vCPUs (AMD EPYC).", "r²SCAN single point with independent-particle optics (12 atoms, 54 k-points, 1,458-point k-mesh for the optics, 73 empty bands): 4.1 min on 16 vCPUs (Intel Xeon).", "r²SCAN single point with independent-particle optics (12 atoms, 54 k-points, 73 empty bands, k·p interpolation between the k-points): 8.2 min on 4 vCPUs (AMD EPYC).", "Together these used 20 vCPU-hours."]}}